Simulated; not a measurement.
{"material": "amorphous SiO₂/largely crystalline HfO₂ with an oxide layer of 75% Sm and 25% Al", "family": "dipole layers between amorphous silica and largely crystalline hafnia", "design": {"dopant": "Sm", "codopant": "Al", "share": 25}, "added_cations_1e14_per_cm2": {"Al": 1.81, "Sm": 5.44}, "method": "Learned potentials made this structure. NEP89 quenched the two films, and PET-MAD relaxed them, and then, with every mass set to 25 u, melted the middle of the stack at 5000 K, held it at 3200 K for 4.5 ps, cooled it to 1400 K in 9 ps and then to 100 K, and relaxed it. r²SCAN in our DFT code at 500 eV (PAW, Γ point, dipole correction) then relaxed it for up to 12 steps, towards 0.12 eV/Å. Atoms tagged 0 stayed where the potentials put them, and those tagged 2 moved as one body. The undoped stacks' and crystalline oxides' values were calculated beforehand in our DFT code, with the same PAW files. A threshold shift is the vacuum step of a blank, which is the same stack with a layer of HfO₂, less this stack's. The learned potential is poor for open 4f shells, so it melted Y in place of Sm, and only the DFT relaxation tells the two apart. There Sm is trivalent, with its 4f electrons held in the core, so their levels are left out of the gap.", "check_against_measurements": "This method missed its check: for six elements, differences between mean shifts were 0.32 V off, where 0.25 was allowed and predicting no change gives 0.44. That supports a large change's direction, and not its size. The other quantities are unchecked. Measured with Al alone, in other stacks: +40 mV for each 10¹⁴/cm² (Suarez-Segovia et al., IEEE Electron Device Letters), and +0.12 V for 0.56 nm of its oxide (Zheng et al., IEEE Transactions on Electron Devices, 2022). No measured shift was compared for Sm.", "limits": "There is no silicon channel, gate metal or fixed charge, and the layer was put at the interface by hand. The potentials have no explicit long-range electrostatics. PET-MAD's energies favour large dipoles more than r²SCAN's do, so it probably exaggerates differences between layers. The slab's free faces can set its gap. The melt's height is fixed by an assumed volume for each oxide, which the added thickness mostly repeats.", "note": "This is one small glass. Its step scatters from glass to glass by 0.6 to 1.2 V, depending on the layer, so only the mean of many is a prediction. A state's shares are as our DFT code divides it among the atoms, and another division would give other shares.", "caution": "Some of these results are doubtful; see the notes after them.", "zero_of_the_shifts": "The blank only adds HfO₂ to HfO₂, which should shift nothing, yet its vacuum step lies 0.26 ± 0.05 V from that of the stack with no layer, for an unknown cause. So the zero of these shifts is unsure by about that much, and those from the blank were mostly more negative than the measured ones.", "threshold_shift_of_all_cells_V": {"mean": -0.41, "standard_error": 0.08, "cells": 128, "mean_from_the_stack_with_no_layer": -0.145}, "r2SCAN": {"vacuum_step_hafnia_less_silica_eV": -1.967, "slab_gap_eV": 3.646, "highest_filled_state_shares": {"Si": 0.02, "O": 0.95, "Hf": 0.0, "Sm": 0.03, "Al": 0.0}, "lowest_empty_state_shares": {"Si": 0.0, "O": 0.41, "Hf": 0.59, "Sm": 0.0, "Al": 0.0}, "threshold_shift_V": 0.035, "largest_force_left_eV_per_angstrom": 0.105, "dopants": {"Al": {"effective_coordination_number": 3.48, "oxygen_bond_angstrom": 1.729, "share_of_its_oxygens_on_Si": 0.33, "share_of_its_oxygens_on_Hf": 0.33}, "Sm": {"effective_coordination_number": 5.31, "oxygen_bond_angstrom": 2.328, "share_of_its_oxygens_on_Si": 0.46, "share_of_its_oxygens_on_Hf": 0.57}}, "Si_O_Si_bridges": 41, "oxygens_on_one_Si": 14, "O_O_bonds": 0}, "structure_from_the_learned_potentials": {"cell_angstrom": [10.5, 10.5, 29.0], "elements": "Si O O O O Si Si O O O Si O Si O O Si Si O Si Si O O O O O O O Si O O Si O O O O O O O Si O Si Si O O Si O Si O O O O Si O O O O Si O O O Si O O Si O O Si O O Si Si Si O Hf Hf O O O O O O O O Hf O Hf O O O O O Hf O Hf O Hf O O O O O Hf Hf O O Hf Hf O O O O O Hf Hf O O O O Hf Hf O O O O Hf Hf O O O O Hf Hf O O Hf Hf O Hf Hf O O O Hf O Sm O O O O Al O Sm O O O O Sm Al O Sm O O Sm Sm", "tags": "00000101101101110010101010110010110000110110010101101101111000011010010022122212111111222121212112212111221211122211112212211211122222211221221111111111111111111111", "positions_angstrom": [[2.89, 8.423, 5.773], [7.888, 6.806, 6.121], [8.286, 2.009, 7.099], [9.665, 8.575, 5.625], [4.387, 8.602, 5.198], [9.083, 1.592, 12.526], [6.776, 9.222, 8.654], [4.142, 3.347, 9.812], [0.84, 3.215, 12.782], [8.072, 8.752, 7.791], [0.568, 8.486, 10.8], [9.986, 4.794, 10.71], [1.938, 3.24, 6.84], [7.022, 10.447, 9.662], [9.584, 6.431, 16.238], [9.134, 5.975, 9.927], [1.843, 8.073, 8.314], [3.144, 2.26, 6.36], [8.282, 3.493, 14.722], [1.388, 6.0, 6.315], [6.112, 2.032, 10.601], [4.971, 0.527, 5.608], [0.897, 5.764, 12.749], [1.742, 9.541, 5.416], [7.635, 5.983, 10.508], [8.966, 5.626, 8.309], [9.939, 7.419, 10.251], [10.271, 4.994, 16.358], [0.643, 9.047, 7.773], [0.4, 2.81, 6.536], [0.334, 1.128, 10.128], [2.182, 4.626, 6.077], [6.725, 7.473, 12.408], [5.142, 6.144, 19.731], [7.006, 9.18, 5.363], [5.868, 2.868, 6.052], [1.496, 6.551, 7.846], [10.315, 5.756, 6.017], [6.359, 6.959, 10.914], [6.328, 8.049, 9.68], [8.16, 8.385, 6.196], [6.6, 0.567, 11.113], [7.884, 0.612, 12.06], [10.125, 0.452, 6.145], [8.85, 5.644, 6.686], [1.835, 1.807, 10.304], [0.329, 9.528, 6.235], [1.974, 8.098, 9.912], [4.987, 1.571, 8.111], [9.832, 1.909, 11.113], [4.871, 6.337, 10.99], [9.874, 1.693, 7.117], [0.272, 10.042, 10.487], [5.493, 10.32, 12.076], [2.157, 7.042, 5.338], [7.244, 4.733, 14.814], [5.353, 10.356, 13.729], [2.087, 4.468, 10.882], [2.342, 1.353, 16.004], [5.635, 9.435, 7.528], [4.702, 1.822, 6.519], [6.578, 3.609, 8.414], [3.113, 8.473, 7.39], [0.663, 4.485, 11.818], [1.202, 8.26, 12.239], [1.97, 3.516, 8.425], [2.54, 3.23, 9.885], [10.328, 1.296, 8.602], [8.047, 4.34, 6.222], [5.499, 2.658, 9.242], [7.188, 3.207, 6.944], [5.518, 9.542, 5.914], [3.471, 2.259, 21.975], [10.47, 0.789, 23.368], [0.157, 10.292, 19.534], [6.966, 2.258, 21.979], [5.216, 4.746, 23.745], [5.221, 7.187, 23.796], [4.813, 0.776, 19.24], [5.222, 9.996, 23.741], [8.636, 10.26, 15.963], [0.924, 9.579, 14.887], [3.115, 6.753, 13.916], [1.816, 7.763, 18.07], [6.413, 9.18, 17.712], [10.364, 4.805, 19.709], [10.467, 4.786, 21.788], [10.465, 7.51, 21.982], [10.476, 10.038, 21.784], [8.656, 3.519, 20.032], [1.723, 9.993, 23.739], [6.741, 10.134, 19.489], [3.468, 4.787, 21.789], [3.645, 4.706, 19.605], [10.468, 2.261, 21.982], [3.502, 9.876, 19.759], [0.511, 6.408, 18.742], [3.469, 7.508, 21.985], [8.716, 4.746, 23.743], [1.731, 3.966, 20.09], [6.973, 7.506, 21.976], [5.205, 7.401, 18.091], [6.793, 0.287, 16.157], [1.745, 8.767, 20.132], [1.723, 1.934, 23.791], [3.471, 0.788, 23.366], [3.534, 1.651, 17.767], [8.715, 7.19, 23.802], [8.655, 9.273, 19.867], [2.106, 0.671, 19.026], [9.82, 3.932, 15.164], [3.475, 10.032, 21.784], [6.969, 6.04, 23.372], [8.717, 3.376, 22.27], [5.252, 3.672, 20.217], [3.738, 3.554, 17.92], [1.946, 7.526, 16.143], [7.822, 2.474, 15.97], [6.968, 0.791, 23.37], [8.718, 8.626, 22.267], [7.045, 6.63, 18.199], [1.716, 4.742, 23.744], [8.723, 9.999, 23.735], [5.276, 8.785, 20.116], [3.302, 6.0, 15.701], [1.718, 8.624, 22.267], [3.584, 8.864, 18.008], [3.262, 6.228, 18.115], [5.177, 6.497, 16.232], [5.216, 1.939, 23.798], [5.218, 3.378, 22.27], [5.222, 8.624, 22.268], [1.712, 7.185, 23.797], [6.969, 10.036, 21.787], [10.464, 6.038, 23.373], [6.933, 5.108, 19.661], [3.696, 4.093, 15.095], [1.719, 3.376, 22.268], [3.466, 6.038, 23.375], [6.909, 3.928, 18.033], [8.717, 1.939, 23.797], [6.97, 4.784, 21.788], [8.488, 2.596, 18.125], [0.192, 9.044, 18.003], [0.689, 7.4, 14.257], [7.317, 1.013, 18.194], [5.134, 1.545, 16.68], [9.167, 8.294, 14.121], [9.93, 1.42, 18.849], [9.69, 9.921, 14.636], [1.358, 4.971, 15.987], [1.7, 3.175, 14.728], [8.423, 2.911, 13.227], [6.096, 1.144, 14.366], [3.754, 10.236, 14.055], [8.766, 6.075, 19.947], [5.672, 3.658, 16.174], [2.395, 10.386, 15.055], [9.944, 4.136, 17.722], [2.939, 6.626, 11.787], [6.107, 9.228, 14.719], [9.946, 0.821, 13.624], [8.99, 7.536, 18.29], [7.221, 7.294, 14.381]]}, "structure_after_r2SCAN": {"cell_angstrom": [10.5, 10.5, 29.0], "elements": "Si O O O O Si Si O O O Si O Si O O Si Si O Si Si O O O O O O O Si O O Si O O O O O O O Si O Si Si O O Si O Si O O O O Si O O O O Si O O O Si O O Si O O Si O O Si Si Si O Hf Hf O O O O O O O O Hf O Hf O O O O O Hf O Hf O Hf O O O O O Hf Hf O O Hf Hf O O O O O Hf Hf O O O O Hf Hf O O O O Hf Hf O O O O Hf Hf O O Hf Hf O Hf Hf O O O Hf O Sm O O O O Al O Sm O O O O Sm Al O Sm O O Sm Sm", "tags": "00000101101101110010101010110010110000110110010101101101111000011010010022122212111111222121212112212111221211122211112212211211122222211221221111111111111111111111", "positions_angstrom": [[2.89, 8.423, 5.773], [7.888, 6.806, 6.121], [8.286, 2.009, 7.099], [9.665, 8.575, 5.625], [4.387, 8.602, 5.198], [9.007, 1.818, 12.451], [6.776, 9.222, 8.654], [4.144, 3.336, 9.812], [0.767, 3.221, 12.613], [8.072, 8.752, 7.791], [0.535, 8.563, 10.726], [10.052, 4.929, 10.682], [1.938, 3.24, 6.84], [7.042, 10.415, 9.695], [9.412, 6.786, 15.966], [9.156, 6.047, 9.888], [1.843, 8.073, 8.314], [3.144, 2.26, 6.36], [8.253, 3.791, 14.507], [1.388, 6.0, 6.315], [6.147, 2.06, 10.567], [4.971, 0.527, 5.608], [1.048, 5.732, 12.806], [1.742, 9.541, 5.416], [7.697, 6.041, 10.542], [8.966, 5.626, 8.309], [9.922, 7.513, 10.143], [10.17, 5.39, 16.155], [0.643, 9.047, 7.773], [0.4, 2.81, 6.536], [0.309, 1.193, 10.126], [2.182, 4.626, 6.077], [6.654, 7.632, 12.308], [5.122, 6.607, 19.559], [7.006, 9.18, 5.363], [5.868, 2.868, 6.052], [1.496, 6.551, 7.846], [10.315, 5.756, 6.017], [6.376, 6.967, 10.866], [6.302, 8.012, 9.607], [8.16, 8.385, 6.196], [6.609, 0.606, 11.105], [7.866, 0.725, 12.087], [10.125, 0.452, 6.145], [8.85, 5.644, 6.686], [1.817, 1.841, 10.325], [0.329, 9.528, 6.235], [1.976, 8.166, 9.896], [4.987, 1.571, 8.111], [9.743, 1.995, 11.015], [4.96, 6.222, 10.922], [9.874, 1.693, 7.117], [0.246, 10.12, 10.496], [5.458, 10.415, 12.045], [2.157, 7.042, 5.338], [7.227, 5.036, 14.586], [5.271, 10.587, 13.676], [2.124, 4.513, 10.831], [2.315, 1.618, 15.927], [5.635, 9.435, 7.528], [4.702, 1.822, 6.519], [6.578, 3.609, 8.414], [3.113, 8.473, 7.39], [0.714, 4.563, 11.755], [1.137, 8.308, 12.157], [1.97, 3.516, 8.425], [2.548, 3.24, 9.877], [10.328, 1.296, 8.602], [8.047, 4.34, 6.222], [5.5, 2.668, 9.229], [7.188, 3.207, 6.944], [5.518, 9.542, 5.914], [3.444, 2.785, 21.78], [10.443, 1.315, 23.174], [0.156, 10.802, 19.355], [6.94, 2.785, 21.785], [5.189, 5.272, 23.55], [5.195, 7.714, 23.601], [4.808, 1.233, 19.097], [5.196, 10.522, 23.547], [8.57, 10.407, 15.937], [0.836, 9.903, 14.735], [3.191, 7.136, 13.832], [1.783, 8.242, 17.912], [6.42, 9.576, 17.622], [10.307, 5.324, 19.498], [10.441, 5.313, 21.593], [10.438, 8.036, 21.788], [10.449, 10.564, 21.589], [8.632, 4.014, 19.847], [1.696, 10.519, 23.544], [6.7, 10.619, 19.351], [3.441, 5.314, 21.595], [3.606, 5.166, 19.412], [10.442, 2.788, 21.787], [3.489, 10.328, 19.579], [0.423, 6.887, 18.44], [3.442, 8.034, 21.791], [8.69, 5.272, 23.549], [1.684, 4.494, 19.906], [6.946, 8.032, 21.782], [5.164, 7.821, 17.927], [6.759, 0.628, 16.027], [1.732, 9.229, 19.947], [1.696, 2.461, 23.597], [3.444, 1.315, 23.172], [3.508, 2.072, 17.602], [8.688, 7.717, 23.608], [8.65, 9.789, 19.716], [2.099, 1.16, 18.912], [9.768, 4.296, 14.962], [3.448, 10.559, 21.59], [6.942, 6.566, 23.177], [8.69, 3.902, 22.076], [5.226, 4.149, 20.02], [3.676, 3.988, 17.738], [2.012, 8.028, 15.995], [7.836, 2.791, 15.781], [6.941, 1.317, 23.176], [8.691, 9.152, 22.073], [6.978, 7.017, 17.955], [1.689, 5.269, 23.549], [8.696, 10.525, 23.541], [5.245, 9.249, 19.954], [3.243, 6.372, 15.589], [1.691, 9.15, 22.073], [3.581, 9.334, 17.822], [3.202, 6.69, 17.995], [5.131, 6.764, 16.128], [5.19, 2.466, 23.603], [5.191, 3.905, 22.075], [5.195, 9.15, 22.074], [1.686, 7.711, 23.603], [6.942, 10.562, 21.592], [10.437, 6.565, 23.179], [6.914, 5.564, 19.453], [3.592, 4.473, 14.927], [1.693, 3.903, 22.073], [3.439, 6.564, 23.18], [6.899, 4.35, 17.854], [8.69, 2.465, 23.602], [6.943, 5.31, 21.594], [8.45, 3.033, 17.939], [0.239, 9.591, 17.809], [0.6, 7.623, 14.185], [7.308, 1.437, 18.027], [5.113, 1.91, 16.542], [9.099, 8.648, 13.919], [9.93, 1.922, 18.673], [9.613, 10.217, 14.553], [1.249, 5.48, 15.792], [1.601, 3.471, 14.595], [8.336, 3.207, 13.009], [6.042, 1.407, 14.224], [3.679, 10.517, 13.993], [8.722, 6.586, 19.721], [5.614, 4.073, 15.969], [2.331, 10.62, 15.008], [9.901, 4.562, 17.53], [3.009, 6.709, 11.714], [6.005, 9.519, 14.731], [9.807, 1.212, 13.691], [8.885, 8.128, 17.99], [7.19, 7.533, 14.345]]}, "notes_on_the_results": {"known_limit": "Where our DFT code holds a lanthanide's 4f shell in the core, it uses pslibrary's PAW files with an added f projector. That projector was set by agreement with VASP, so a repeat in VASP isn't wholly independent. "}, "run_times": ["melt and quench of 2 cells with the learned potential PET-MAD, 64 runs (164 atoms): 2,030 to 4,439 s each on 4 vCPUs (AMD EPYC, Intel Xeon).", "r²SCAN relaxation in our DFT code, 128 runs (164 atoms): 111 to 1,265 s each on 16 vCPUs (AMD EPYC, Intel Xeon).", "HSE06 single point in our DFT code, 4 runs (164 atoms): 467 to 897 s each on 16 vCPUs (AMD EPYC, Intel Xeon)."]}